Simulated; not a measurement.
{"formula": "Y2IrSb", "space_group": "Amm2", "property": "Mössbauer parameters", "of": {"nucleus": "121Sb"}, "method": {"name": "r²SCAN", "program": "dft", "known_error": "In our tests its isomer shifts missed 16 measured ones by 0.5 mm/s on average, and its quadrupole couplings missed 83 measured ones of various elements, three of them Sb's, by 10% in the median."}, "notes": ["The parameters are for atoms at rest. Velocities are for the γ ray of 37.13 keV. The coupling is eQVzz, for the ground level's tabulated quadrupole moment Q of −543 mb (Stone, IAEA, INDC(NDS)-0833, 2021).", "The isomer shift is against InSb, from the density at the nucleus by a straight line that is fitted to the measured shifts of 16 sites. In our tests that line put InSb itself at +0.47 mm/s, and not at zero. How well it ranks similar crystals hasn't been tested.", "Spin–orbit coupling is left out, which can move the gradients at and beside Ir and Sb. In our tests it moved some heavy elements' by next to nothing, and Bi's in Bi₂Se₃ by over half."], "structure": {"cell": {"a": 4.285, "b": 4.061, "c": 11.156}, "sites": [["Y", "2a", 0, 0, 0], ["Y", "2b", 0.5, 0, 0.291], ["Ir", "2a", 0, 0, 0.747], ["Sb", "2b", 0.5, 0, 0.576]], "relaxed_in": "r²SCAN", "starting_structure": "a calculated one from the Alexandria database"}, "values": {"sites": {"Sb": {"isomer_shift_mm_per_s": 1.84, "quadrupole_coupling_mm_per_s": 4.61, "Vzz_1e21_V_per_m2": -10.5, "asymmetry": 0.13, "Vzz_axis": "along b"}}}, "ground_state": {"method": "r²SCAN", "program": "dft", "energy_above_hull_meV_per_atom": 111, "magnetic_order": "none"}, "notes_on_the_results": {"notes": ["By Löwdin's projections, Sb's valence shell holds 1.48 s and 3.89 p electrons, of which the p orbital along the axis of Vzz holds 1.33 electrons, and the two across it 1.28 each on average. These counts move charge from anions to cations, so they compare only between sites with like neighbours, and to about 0.03 electron. In our tests an imbalance of under 0.2 electron followed the gradient poorly. In a few test crystals an s electron was worth about −19 mm/s of shift, and a p electron +1."]}, "run_times": {"this_property": ["r²SCAN single point with electric field gradients, 2 runs (4 atoms): 31 s (4,200 k-points) and 58 s (10,200 k-points) on 16 vCPUs (Intel Xeon).", "r²SCAN single point (4 atoms, 2,112 k-points): 58 s on 4 vCPUs (Intel Xeon).", "Together these used 28 vCPU-minutes."]}}